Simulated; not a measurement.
{"formula": "SrCoCl4", "space_group": "I4_1/a", "property": "effective masses", "method": {"name": "r²SCAN+U+rVV10 without spin–orbit coupling or phonons, as the bare bands' conductivity masses, averaged over each edge's carriers at 300 K", "program": "The DFT code and BoltzTraP2 26.3.1"}, "notes": ["A carrier's mass is the harmonic mean over directions.", "The distance to the next band is the least at one k-point, among the states within 0.1 eV of the edge.", "The moments are held in their order, which a real crystal may have lost at 300 K. Another order, even of nearly the same energy, can halve or double a heavy mass.", "Values are capped at 50 mₑ. A heavier mass is only rough, and the interpolation's noise can make it far too light.", "These masses can depend strongly on the U, and with the same U two codes differed by a quarter in one of our tests. Real carriers in such a crystal may hop as small polarons, which are left out.", "Coordinates of k are in the reciprocal axes of the conventional cell.", "The remaining notes are on the crystal's structure and ground state.", "In our tests on five chlorides and bromides, the gap in r²SCAN with a U was up to 1.5 eV too narrow.", "r²SCAN+U+rVV10 can choose the wrong magnetic order, or give one to a crystal that really has none."], "caution": "Some of these results are doubtful; see the notes after them.", "structure": {"origin_choice": 2, "cell": {"a": 6.491, "c": 14.219}, "sites": [["Sr", "4a", 0, 0.25, 0.125], ["Co", "4b", 0, 0.25, 0.625], ["Cl", "16f", 0.16, 0.0075, 0.2921]], "relaxed_in": "r²SCAN+U+rVV10 (U = 2.3 eV on Co)", "starting_structure": "a calculated one, made by putting other elements into a structure from the Materials Project or the Crystallography Open Database and relaxing it with the learned potential PET-OMat"}, "values": {"electron_mass_mₑ": "over 50", "electron_masses_by_direction_mₑ": {"in the ab plane": "over 50", "along c": "over 50"}, "electron_density_of_states_mass_mₑ": 24, "effective_density_of_conduction_states_at_300_K_per_cm3": 2.9e+21, "conduction_bottom_at": "zone-boundary point k = (0.5, 0.5, 0)", "distance_to_the_next_conduction_band_of_its_spin_eV": 0.0, "hole_mass_mₑ": 14, "hole_masses_by_direction_mₑ": {"in the ab plane": 10, "along c": "over 50"}, "hole_density_of_states_mass_mₑ": 18, "effective_density_of_valence_states_at_300_K_per_cm3": 1.9e+21, "valence_top_at": "near k = (0.09, 0.48, 0)", "distance_to_the_next_valence_band_of_its_spin_eV": 0.11}, "ground_state": {"method": "r²SCAN+U+rVV10", "program": "dft", "energy_above_hull_meV_per_atom": 24, "magnetic_order": "antiferromagnetic"}, "notes_on_the_results": {"notes": ["Electrons, whose edge lies at the zone-boundary point k = (0.5, 0.5, 0): 80 mₑ in the ab plane and 75 along c, with a harmonic mean of 78. Their density-of-states mass, with all bands and valleys, is 23.7 mₑ. At the edge's own wavevector, the next band of its spin lies 0.06 eV higher. Among the states within 0.1 eV of the edge, that vertical distance falls to zero.", "The valence band comes within 0.02 eV of its top at the zone-boundary point k = (0.5, 0.5, 0) too.", "Holes, whose edge lies at a point near k = (0.09, 0.48, 0): 10.5 mₑ in the ab plane and 59 along c, with a harmonic mean of 14.4. Their band comes within 0.02 eV of that edge at the zone-boundary point k = (0.5, 0.5, 0), where the gap counts as direct. Their density-of-states mass, with all bands and valleys, is 18.2 mₑ. At the edge's own wavevector, the next band of its spin lies 0.22 eV lower. Among the states within 0.1 eV of the edge, that vertical distance falls to about 0.11 eV.", "A check of the slopes at some points suggests that the interpolation makes the electrons about 10% too heavy."], "on_the_method": {"known_error": "We have no test on magnets or on bands as narrow as its electrons' and holes', whose masses depend strongly on the functional and the U, and whose real carriers often hop as small polarons."}}, "run_times": {"this_property": ["r²SCAN+U+rVV10 single point with band energies, 6 runs (12 atoms, 128 k-points, spin-polarised): from 7 s (bands at 1 k-point) to 2.8 min (bands at 320 k-points) on 16 vCPUs, summing to 4.9 min.", "BoltzTraP2, band interpolation and Boltzmann transport (12 atoms, 16 bands, 190 irreducible k-points): 9 s on 4 vCPUs (AMD EPYC).", "Together these used 79 vCPU-minutes."]}}